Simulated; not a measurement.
{"formula": "BiAlO4", "space_group": "Cmmm", "property": "surface energy and band edges", "of": {"face": "(0 0 1)", "termination": "half a plane of AlO2, with BiO2 at 1.58 Å beneath it as cut"}, "method": {"name": "r²SCAN on a slab, with HSE06 for the band edges that are marked so", "program": "dft"}, "notes": ["The cut leaves half of one plane on each side, and a face that ends in a whole plane can have very different values.", "The cut breaks 9.4 Al–O (1.96 Å) and 9.4 Bi–O (2.10 Å) bonds per nm², for the two new faces together.", "The slab is bare and stoichiometric. A learned potential (PET-OMat) chose its cut and starting positions, from which r²SCAN relaxed it, with its middle held.", "The values leave out spin–orbit coupling."], "caution": "Some of these results are doubtful; see the notes after them.", "values": {"surface_energy_J_per_m2": null, "ionisation_energy_eV": null, "electron_affinity_eV": null}, "structure": {"cell": {"a": 6.465, "b": 6.555, "c": 3.16}, "sites": [["Bi", "2a", 0, 0, 0], ["Al", "2c", 0.5, 0, 0.5], ["O", "4g", 0.3194, 0, 0], ["O", "4j", 0, 0.2118, 0.5]], "relaxed_in": "r²SCAN", "starting_structure": "a calculated one from the Alexandria database", "slab": {"atoms": 84, "thickness_A": 22.1, "surface_cell": {"a": 4.6, "b": 9.21, "gamma": 89.2}}}, "ground_state": {"method": "r²SCAN", "program": "dft", "energy_above_hull_meV_per_atom": 104, "magnetic_order": "none"}, "notes_on_the_results": {"notes": ["Relaxing forms new O–O bonds of 1.25 Å, as in O₂ or its anion, but the run has none of the spin that those have. So its figures are unreliable, and none is given as a value.", "The remaining notes are on the crystal's structure and ground state.", "In r²SCAN, a gap as narrow as this crystal's is often half the real one, or less."], "on_the_method": {"known_error": "None applies, since it gives no value."}}, "run_times": {"this_property": ["The learned potential PET-OMat, first guess at the structure, which DFT may not use (6 atoms): 11 s on 4 vCPUs (AMD EPYC).", "The learned potential PET-OMat, screening and relaxations of candidate slabs, 3 runs (at most 128 atoms): from 49 s (1 face) to 5.6 min (13 faces) on 16 vCPUs (AMD EPYC), summing to 8.0 min.", "r²SCAN relaxation in a fixed cell, 8 runs (cell with vacuum): from 24 s (48 atoms, 15 k-points, 8 steps) to 2.7 min (84 atoms, 32 k-points, 7 steps) on 16 vCPUs, summing to 9.9 min.", "r²SCAN single point, 9 runs: from 18 s (12 atoms, 1,512 k-points) to 3.4 min (72 atoms, 72 k-points, cell with vacuum) on 16 vCPUs (Intel Xeon), summing to 13 min.", "r²SCAN single point, 3 runs: from 12 s (6 atoms, 495 k-points) to 45 s (30 atoms, 45 k-points, cell with vacuum) on 4 vCPUs (Intel Xeon), summing to 87 s.", "HSE06 single point with band energies (6 atoms, 216 k-points, bands at 2 k-points): 10 s on 16 vCPUs (AMD EPYC).", "r²SCAN single point with band energies, 2 runs (6 atoms, bands at 1 k-point): 6 s (216 k-points) and 8 s (441 k-points) on 4 vCPUs (Intel Xeon).", "r²SCAN single point with band energies, 2 runs (cell with vacuum): 22 s (42 atoms, 45 k-points, bands at 28 k-points) and 3.0 min (72 atoms, 72 k-points, bands at 22 k-points) on 16 vCPUs.", "HSE06 single point, 3 runs (cell with vacuum): from 84 s (30 atoms, 18 k-points) to 6.4 min (60 atoms, 15 k-points) on 16 vCPUs (Intel Xeon), summing to 13 min.", "Together these used 13 vCPU-hours.", "These runs were for 3 cuts of its faces together."]}}